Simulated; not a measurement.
{"formula": "La2BiSb", "space_group": "R-3m", "property": "Bader charges", "method": {"name": "r²SCAN+rVV10, with Bader's analysis of the density", "program": "our DFT code", "known_error": "In our tests on over 100 crystals, our DFT code's and VASP's mean charges of an element differed by 0.01 e in the median, and by about 0.3 e at most, in perchlorates, where our DFT code's match a calculation with all the electrons."}, "notes": ["A Bader charge is not an oxidation state: in a salt it's usually smaller, and in an alloy it also counts how the atoms share the space.", "Our own script averages the atoms' charges, and gives any maximum of the density on a bond between two like atoms of a non-metal or metalloid to those atoms.", "Electrons between the atoms, as in an electride, count as an atom's unless the density has a maximum there.", "The values leave out spin–orbit coupling."], "values": {"mean_charges_e": {"La": 1.58, "Bi": -1.54, "Sb": -1.62}, "mean_basin_volumes_Å3": {"La": 24.8, "Bi": 47.0, "Sb": 45.6}}, "structure": {"cell": {"a": 4.651, "c": 22.792}, "sites": [["La", "6c", 0, 0, 0.2486], ["Bi", "3a", 0, 0, 0], ["Sb", "3b", 0, 0, 0.5]], "relaxed_in": "r²SCAN+rVV10", "starting_structure": "a calculated one from the Alexandria database"}, "ground_state": {"method": "r²SCAN+rVV10", "program": "our DFT code", "energy_above_hull_meV_per_atom": 0, "magnetic_order": "none"}, "notes_on_the_results": {"notes": ["The remaining notes are on the crystal's structure and ground state.", "Spin–orbit coupling takes the ground state's density of states at the Fermi level from 0.08 to 0.14 per eV per atom."]}, "run_times": {"this_property": ["Our DFT code, r²SCAN+rVV10 single point with Bader charges (4 atoms, 1,372 k-points): 26 s on 4 vCPUs (AMD EPYC)."]}}